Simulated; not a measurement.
{"formula": "NaWCl6", "space_group": "C2/c", "property": "effective masses", "method": {"name": "r²SCAN+U+rVV10 without spin–orbit coupling or phonons, as the bare bands' conductivity masses, averaged over each edge's carriers at 300 K", "program": "The DFT code and BoltzTraP2 26.3.1"}, "notes": ["A carrier's mass is the harmonic mean over directions.", "The distance to the next band is the least at one k-point, among the states within 0.1 eV of the edge.", "Spin–orbit coupling on its heavy atoms can change the masses markedly.", "The moments are held in their order, which a real crystal may have lost at 300 K. Another order, even of nearly the same energy, can halve or double a heavy mass.", "Values are capped at 50 mₑ. A heavier mass is only rough, and the interpolation's noise can make it far too light.", "These masses can depend strongly on the U, and with the same U two codes differed by a quarter in one of our tests. Real carriers in such a crystal may hop as small polarons, which are left out.", "Coordinates of k are in the reciprocal axes of the conventional cell.", "The remaining notes are on the crystal's structure and ground state.", "The magnetic orders were compared without spin–orbit coupling, which is strong on W, and can change which is lowest.", "r²SCAN+U+rVV10 can choose the wrong magnetic order, or give one to a crystal that really has none.", "A U can give moments to a compound with one d electron that really has none, as it does the metal SrVO₃, and VO₂, whose ions really pair."], "caution": "Some of these results are doubtful; see the notes after them.", "structure": {"cell": {"a": 9.309, "b": 8.988, "c": 9.698, "beta": 88.93}, "sites": [["Na", "4e", 0, 0.5084, 0.25], ["W", "4c", 0.25, 0.25, 0], ["Cl", "8f", 0.0213, 0.1826, 0.0688], ["Cl", "8f", 0.1805, 0.5034, -0.0004], ["Cl", "8f", 0.1846, 0.2275, 0.7676]], "relaxed_in": "r²SCAN+U+rVV10 (U = 3 eV on W)", "starting_structure": "a calculated one from the Alexandria database"}, "values": {"electron_mass_mₑ": 2.5, "electron_masses_by_direction_mₑ": {"along b": 1.6, "along a": 1.7, "along c": "over 50"}, "electron_density_of_states_mass_mₑ": 3.0, "effective_density_of_conduction_states_at_300_K_per_cm3": 1.3e+20, "conduction_bottom_at": "Γ", "distance_to_the_next_conduction_band_of_its_spin_eV": 0.14, "hole_mass_mₑ": 6.9, "hole_masses_by_direction_mₑ": {"along b": 4.9, "along c": 6.6, "along a": 12}, "hole_density_of_states_mass_mₑ": 5.9, "effective_density_of_valence_states_at_300_K_per_cm3": 3.6e+20, "valence_top_at": "zone-boundary point k = (0.5, 0.5, 0)", "distance_to_the_next_valence_band_of_its_spin_eV": 0.66}, "ground_state": {"method": "r²SCAN+U+rVV10", "program": "dft", "energy_above_hull_meV_per_atom": 17, "magnetic_order": "antiferromagnetic"}, "notes_on_the_results": {"notes": ["Electrons, whose edge lies at Γ: 1.59 mₑ along b, 1.70 along a and 120 along c, with a harmonic mean of 2.45. Their density-of-states mass, with all bands and valleys, is 3.03 mₑ. At the edge's own wavevector, the next band of its spin lies 0.25 eV higher. Among the states within 0.1 eV of the edge, that vertical distance falls to about 0.14 eV.", "The remaining notes are on the crystal's structure and ground state.", "The crystal's relaxation moved far from the starting structure.", "The gap in r²SCAN+U+rVV10 may be too narrow, but a U on Mo or W can also open a gap in a crystal that is really a metal."], "on_the_method": {"known_error": "We have no test on magnets or on bands as narrow as its holes', whose masses depend strongly on the functional and the U, and whose real carriers often hop as small polarons."}}, "run_times": {"this_property": ["r²SCAN+U+rVV10 single point with band energies, 5 runs (16 atoms, 100 k-points, spin-polarised): from 53 s (bands at 159 k-points) to 2.9 min (bands at 320 k-points) on 16 vCPUs (Intel Xeon), summing to 6.9 min.", "BoltzTraP2, band interpolation and Boltzmann transport (16 atoms, 6 bands, 489 irreducible k-points): 6 s on 4 vCPUs (AMD EPYC).", "Together these used 1.8 vCPU-hours."]}}